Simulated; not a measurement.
{"formula": "Bi12TiO20", "space_group": "I23", "property": "point defect", "of": {"defect": "Cl on O's site", "site": ["O", "8c", 0.1932, 0.1932, 0.1932]}, "method": {"name": "r²SCAN supercell at one k-point, searched from several starting structures in PBEsol, relaxed in VASP, given its energies by single points in our DFT code, corrected for its size, and set against HSE06's band edges", "program": "VASP 6.6.1 for the supercells' structures, with our DFT code for their energies, our DFT code for the band edges and the permittivity, and pydefect 0.10.1 for the correction", "known_error": "Twenty donors' levels were 0.15 eV from measured ones on average, but the seven deeper than 0.1 eV were 0.4 off and the worst 1.4; formation energies were 0.5 eV off for Schottky and Frenkel pairs, nearly all in halides, and a like calculation of neutral oxygen vacancies was 0.8 eV off. All those tests but the oxygen vacancies' had VASP's energies for the supercells, and not our DFT code's. The cells weren't relaxed again in our DFT code, which would usually change the energies only slightly."}, "notes": ["Charges from +1 to −1 were calculated, in a supercell of 66 atoms whose images lie 10.2 Å apart. There, at one mean-value k-point, away from Γ, VASP relaxed twelve defect structures with PBEsol, and then, with r²SCAN, the best at each charge that the defect held. A relaxation stops, often at its first step in the second functional, once it is predicted to gain under 4 meV more in the first or 8 meV in the second, and that gain is counted. One that runs out of steps may have up to 50 meV left. The size correction (after Kumagai and Oba) uses a static permittivity of 42. Of three sites it is on the one that is lowest at a charge of +1, by 0.05 and 0.40 eV in PBEsol. Its other charges were started only there, and on another site its levels may differ.", "Only the nearest neighbours are listed, so longer bonds may be left out. In such a compound of Bi and Ti, HSE06's gap may be too wide as well as too narrow, and the levels' depths err with it. The edges' error also passes into the formation energies of charged states, and of those with a shallow or localised carrier.", "The remaining notes are on the crystal's structure and ground state.", "With spin–orbit coupling a gap in r²SCAN is usually too narrow, so it needn't be nearer the real one than the gap without."], "caution": "Some of these results are doubtful; see the notes after them.", "values": {"host_band_gap_eV": 3.53, "stable_charges": null, "transition_levels": [{"charges": "+1/0", "above_valence_band_eV": null, "below_conduction_band_eV": null}, {"charges": "0/-1", "above_valence_band_eV": null, "below_conduction_band_eV": null}], "formation_energy_with_fermi_level_at_valence_band_top_eV": {"+1": -0.78, "0": null, "-1": 6.06}, "formation_energy_with_fermi_level_in_mid_gap_eV": 0.98, "growth_for_these_energies": {"favours_the_defect": "most", "chemical_potentials_from_elements_at_0_K_eV": {"Cl": -2.21, "O": -2.16}, "in_equilibrium_with": ["elemental Bi", "solid Bi₄Ti₃O₁₂ from the Materials Project", "solid Bi₂₄O₃₁Cl₁₀ from the Materials Project"]}, "unpaired_electrons": {"+1": 0, "0": 1, "-1": 0}}, "structure": {"cell": {"a": 10.216}, "sites": [["Bi", "24f", 0.0159, 0.1769, 0.3189], ["Ti", "2a", 0, 0, 0], ["O", "8c", 0.1932, 0.1932, 0.1932], ["O", "8c", 0.3967, 0.3967, 0.3967], ["O", "24f", 0.0125, 0.3667, 0.7479]], "relaxed_in": "r²SCAN", "starting_structure": "a calculated one from the Materials Project"}, "ground_state": {"method": "r²SCAN", "program": "our DFT code", "energy_above_hull_meV_per_atom": 0, "magnetic_order": "none"}, "notes_on_the_results": {"notes": ["Aligned by the mean electrostatic potential, HSE06's valence-band top lies 0.49 eV below r²SCAN's, and its conduction-band bottom 0.21 eV above r²SCAN's, whose gap is 2.83 eV with the supercell's settings. These values leave out spin–orbit coupling, which narrows the ground state's gap by 0.29 eV. Unless it is said below, a deep level stays put while those edges move, so its depth changes by that edge's shift.", "The formation energies and levels are from single points in our DFT code with r²SCAN, at the same k-point, on the structures that VASP relaxed: the perfect cell's and the defect's at charges of +1 and −1, and also as the trapped electron distorts it. The elements' energies are our DFT code's too, as the chemical potentials are. The structures, the spins and the orbitals that decide which states count are VASP's. So are r²SCAN's own gap and band edges above.", "At a charge of +1, it has 6 Bi at 2.79 to 3.26 Å and 7 O at 2.97 to 3.27 Å, where O had 3 Bi at 2.23 Å and 6 O at 2.81 to 3.12 Å, and lies 0.3 Å off the site. At a charge of −1, it has 5 Bi at 2.76 to 3.15 Å and 7 O at 2.80 to 3.30 Å, where O had 3 Bi at 2.23 Å and 6 O at 2.81 to 3.12 Å, and one O atom has moved 1.0 Å off its site. At a charge of 0 the defect has the localised electron. 34% of its orbital is on one Bi, with 12% on another Bi and 9% on one O nearby. The first Bi's 3 bonds to O, of 2.10 to 2.25 Å, lengthen by between 0.04 and 0.21 Å, and its bond to Cl, of 2.79 Å, lengthens by 0.04 Å.", "At a charge of −1 the extra electrons spread widely from each of the search's usual starting structures that settled in PBEsol, whose conduction band lies too low. So three distorted starting structures were relaxed again at a k-point where that band lies 0.62 eV higher. The lowest structure that kept those electrons localised was relaxed in r²SCAN at the usual k-point, and kept them there too.", "These further numbers aren't settled. The distortion that traps the electron costs 0.71 eV, so that its light would peak at 2.69 eV.", "At a charge of 0 the electron is loosely trapped. In our tests such ones came out up to 1.1 eV deeper than in HSE06, so that charge's energy and levels aren't settled.", "These numbers aren't settled, and are only for information. The charges that came out stable are +1, 0 and −1. With the Fermi level at the valence-band top, the formation energy came out at 2.62 eV at a charge of 0. A localised carrier's energy is from an orbital of the distorted cell without it, and moves with its band edge from r²SCAN to HSE06. Counted from the valence-band top, the runs put the level (+1/0) at 3.40 eV and the level (0/−1) at 3.44 eV.", "Cl₂ and O₂ are taken as no richer than at 1000 K and 1 bar, and all else is at 0 K. With the Fermi level less than 0.78 eV above the valence-band top its energy is below zero, so it would form until it had pushed the Fermi level back. The supercell's shape and volume were held, and the strain around this Cl reaches its images, so the formation energies may be too high or too low.", "The remaining notes are on the crystal's structure and ground state.", "The ground state's band edges weren't searched for again with spin–orbit coupling, so its gap with that may be too wide.", "Without spin–orbit coupling, a wide gap in r²SCAN of an oxide of Bi is typically within about 10% of the measured edge of absorption."]}, "run_times": {"this_property": ["Our DFT code, r²SCAN single point (33 atoms, 5×5×5 k-mesh): 18 s on 16 vCPUs (AMD EPYC).", "Our DFT code, r²SCAN single point, 4 runs (66 atoms, 1 k-point): from 53 s (charged cell) to 1.9 min on 4 vCPUs (Intel Xeon), summing to 4.7 min.", "Our DFT code, HSE06 single point with band energies (33 atoms, 3×3×3 k-mesh, bands at 2 k-points): 2.4 min on 16 vCPUs (AMD EPYC).", "Our DFT code, r²SCAN single point with band energies, 2 runs (33 atoms, 32 k-points): 29 s (bands at 4 k-points) and 64 s (bands at 12 k-points) on 4 vCPUs.", "Our DFT code, r²SCAN DFPT Γ-point phonons, permittivity and Born charges with their ground state (33 atoms, 3×3×3 k-mesh, further k-points of its own for the field's response): 3.2 min on 16 vCPUs (AMD EPYC).", "pydefect, finite-size charge corrections, 16 runs: 2 to 4 s each on 4 vCPUs, summing to 41 s.", "Its runs, timed or not, include those on the perfect crystal, and any on an element, but not those behind its hull of competing phases."]}}